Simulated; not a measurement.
{"material": "amorphous Ba₀.₈La₀.₂O₁.₁ on Si", "family": "amorphous insulators on silicon, germanium and other cubic channels", "design": {"channel": "Si", "host": "Ba", "guest": "La", "share": 0.2, "nitrogen": 0}, "what": "one cell of amorphous Ba₀.₈La₀.₂O₁.₁", "formula": "Ba32La8O44", "method": "Quenched from the melt with the learned potential PET-MAD, which also gave the vibrations, and relaxed with its cell in r²SCAN (our DFT code). The gap with vibrations is from one snapshot, so its difference from the gap at rest is noisy. A gap is at Γ. It passes over one filled level for every 20 anions, and up to as many empty ones that are spread over fewer than ten atoms. Our DFT code is version 0.2.0, and VASP is version 6.6.1, in our patched build r10. PET-MAD gives forces in two ways, as the gradient of its energy and by a quicker direct prediction, which needn't agree with it. This cell was quenched with the gradient, and the glasses in the method's own check against measurements with the direct forces. The optical permittivity is from r²SCAN in VASP.", "check_against_measurements": {"summary": "This method failed its check, against internal photoemission from one group on 12 channels and photoemission from seven groups on silicon. Between channels, a change in the insulator's conduction edge over the channel's valence edge was 0.68 eV off (root mean square), where 0.5 was allowed and predicting no change gives 0.70. A change of insulator was 0.69 eV off for electrons, against 0.64, and 0.87 for holes, against 0.92. Without silica, both were about twice as far off as predicting no change. Against internal photoemission, the conduction edges of insulators other than silica lay 0.5 eV too low on silicon, on average, and 0.5 eV too high on germanium. Barriers for holes were 0.7 eV too high on average, and Al₂O₃'s and HfO₂'s on silicon 0.9 to 2.3 eV too high. Nine of the alloy channels weren't compared, SiGe among them. The channel's gap, which the barrier for electrons subtracts, is unchecked, as are the density, the permittivity and the bonds.", "properties": {}}, "caveats": ["By our own rule, a cell is partly crystallised if its cations' strongest Bragg peak is over half a perfect crystal's. Glassy ones have 0.15 to 0.4 of it, and some lie between.", "The hybrid's gaps of these glasses can miss those of real films by about 2 eV either way. Silica's is 9.9 eV against a measured 8.9 (Afanas'ev and Stesmans, 2000)."], "quench_ps": 13.8, "partly_crystallised": false, "density_g_cm3": 5.393, "optical_permittivity_zz": 3.758, "gap_ev": {"r2scan": 2.817, "hse06": 3.708, "dielectric_dependent_pbe0": 4.563, "dielectric_dependent_pbe0_with_vibrations": 4.388}, "cations": {"Ba": {"anions_around": 5.094, "median_bond_angstrom": 2.672}, "La": {"anions_around": 5.0, "median_bond_angstrom": 2.372}}, "largest_force_left_ev_angstrom": 0.032, "structure_from_learned_potential": {"lattice_angstrom": [[12.483, 0.0, 0.0], [0.0, 12.483, 0.0], [0.0, 0.0, 12.483]], "sites_fractional": [["Ba", 0.5188, 0.754, 0.2915], ["O", 0.2679, 0.4289, 0.4202], ["O", 0.4326, 0.8702, 0.8577], ["Ba", 0.9294, 0.6962, 0.299], ["Ba", 0.4518, 0.5535, 0.5044], ["O", 0.1013, 0.9064, 0.6846], ["O", 0.0404, 0.7158, 0.8909], ["O", 0.2899, 0.424, 0.11], ["O", 0.3682, 0.8816, 0.2123], ["O", 0.1344, 0.7014, 0.3563], ["O", 0.2022, 0.7409, 0.115], ["O", 0.2239, 0.9516, 0.945], ["O", 0.46, 0.5592, 0.292], ["O", 0.02, 0.2069, 0.965], ["Ba", 0.0816, 0.0651, 0.8292], ["O", 0.2723, 0.6444, 0.6528], ["O", 0.669, 0.1072, 0.9192], ["Ba", 0.4159, 0.3484, 0.2789], ["Ba", 0.118, 0.7511, 0.5458], ["O", 0.9622, 0.4766, 0.9708], ["Ba", 0.7217, 0.8338, 0.1314], ["La", 0.6829, 0.0756, 0.744], ["La", 0.3636, 0.8145, 0.037], ["Ba", 0.4433, 0.0078, 0.3547], ["Ba", 0.1648, 0.5548, 0.9883], ["O", 0.5265, 0.675, 0.6952], ["Ba", 0.8989, 0.8456, 0.7339], ["O", 0.9013, 0.4717, 0.3303], ["Ba", 0.2488, 0.563, 0.2656], ["O", 0.4088, 0.42, 0.6551], ["O", 0.3479, 0.6441, 0.9389], ["O", 0.5404, 0.7444, 0.0748], ["Ba", 0.8644, 0.5098, 0.5267], ["O", 0.4944, 0.0825, 0.6988], ["O", 0.7261, 0.7419, 0.3318], ["Ba", 0.3453, 0.314, 0.8248], ["Ba", 0.6937, 0.7111, 0.5737], ["O", 0.7672, 0.6282, 0.792], ["Ba", 0.705, 0.5262, 0.2668], ["La", 0.8755, 0.6384, 0.9446], ["O", 0.8111, 0.642, 0.12], ["Ba", 0.6222, 0.7781, 0.8616], ["La", 0.1917, 0.8559, 0.2801], ["Ba", 0.4783, 0.5375, 0.0629], ["O", 0.5476, 0.8584, 0.4681], ["O", 0.2476, 0.1411, 0.7619], ["La", 0.8821, 0.1986, 0.5815], ["O", 0.0751, 0.2518, 0.2253], ["O", 0.9121, 0.714, 0.5454], ["Ba", 0.7336, 0.9284, 0.4304], ["Ba", 0.2093, 0.7858, 0.8065], ["La", 0.3814, 0.0485, 0.8613], ["O", 0.6884, 0.8909, 0.6947], ["Ba", 0.9657, 0.091, 0.296], ["Ba", 0.5789, 0.2644, 0.0036], ["O", 0.1923, 0.4342, 0.8211], ["O", 0.8186, 0.1813, 0.1632], ["O", 0.6419, 0.0014, 0.2687], ["Ba", 0.8471, 0.0795, 0.9952], ["O", 0.0367, 0.156, 0.4779], ["Ba", 0.6639, 0.4573, 0.7374], ["Ba", 0.1833, 0.0582, 0.5698], ["Ba", 0.0509, 0.8598, 0.0366], ["Ba", 0.0772, 0.3433, 0.3968], ["La", 0.4023, 0.5754, 0.7771], ["O", 0.7934, 0.1351, 0.427], ["Ba", 0.5234, 0.2547, 0.5752], ["O", 0.3984, 0.1818, 0.9855], ["O", 0.841, 0.8555, 0.9586], ["O", 0.5081, 0.2, 0.3821], ["O", 0.6086, 0.3507, 0.191], ["O", 0.7093, 0.2522, 0.6649], ["Ba", 0.1968, 0.4587, 0.6154], ["O", 0.0084, 0.896, 0.2354], ["O", 0.5179, 0.4448, 0.8834], ["O", 0.9783, 0.3653, 0.6074], ["Ba", 0.9217, 0.3569, 0.1359], ["Ba", 0.0033, 0.3535, 0.825], ["Ba", 0.4565, 0.876, 0.6374], ["O", 0.6511, 0.5091, 0.5285], ["La", 0.6787, 0.1841, 0.2862], ["O", 0.884, 0.0755, 0.7262], ["O", 0.2564, 0.923, 0.4435], ["Ba", 0.2006, 0.235, 0.0728]]}, "structure_after_r2scan": {"lattice_angstrom": [[12.13, -0.356, -0.105], [-0.356, 12.247, -0.113], [-0.105, -0.113, 12.884]], "sites_fractional": [["Ba", 0.5178, 0.7611, 0.2872], ["O", 0.2873, 0.4224, 0.4187], ["O", 0.4164, 0.883, 0.8583], ["Ba", 0.9317, 0.6838, 0.3172], ["Ba", 0.439, 0.5572, 0.4983], ["O", 0.1013, 0.9107, 0.693], ["O", 0.0267, 0.6917, 0.9051], ["O", 0.2867, 0.4242, 0.0949], ["O", 0.3657, 0.9077, 0.219], ["O", 0.1471, 0.6821, 0.3701], ["O", 0.2175, 0.725, 0.1378], ["O", 0.197, 0.9292, 0.9765], ["O", 0.4691, 0.555, 0.2785], ["O", 0.0323, 0.225, 0.9716], ["Ba", 0.098, 0.0628, 0.8502], ["O", 0.2737, 0.6615, 0.6553], ["O", 0.6334, 0.0973, 0.8814], ["Ba", 0.4282, 0.3444, 0.268], ["Ba", 0.1103, 0.7494, 0.5516], ["O", 0.8294, 0.4264, 0.9277], ["Ba", 0.7338, 0.851, 0.1402], ["La", 0.6896, 0.0875, 0.7136], ["La", 0.3533, 0.8338, 0.0481], ["Ba", 0.451, 0.012, 0.3778], ["Ba", 0.1601, 0.5473, 0.9845], ["O", 0.5265, 0.6988, 0.7058], ["Ba", 0.8982, 0.8478, 0.7596], ["O", 0.8851, 0.4529, 0.3149], ["Ba", 0.2472, 0.5495, 0.2595], ["O", 0.3925, 0.4276, 0.6668], ["O", 0.3337, 0.6494, 0.9362], ["O", 0.5454, 0.7655, 0.0684], ["Ba", 0.8348, 0.4691, 0.5079], ["O", 0.5, 0.0808, 0.6686], ["O", 0.7256, 0.747, 0.314], ["Ba", 0.3314, 0.3288, 0.8411], ["Ba", 0.6957, 0.7043, 0.5899], ["O", 0.7599, 0.6627, 0.7947], ["Ba", 0.707, 0.5302, 0.238], ["La", 0.8538, 0.6158, 0.9424], ["O", 0.8374, 0.6563, 0.1146], ["Ba", 0.6155, 0.8119, 0.8664], ["La", 0.2007, 0.8444, 0.2967], ["Ba", 0.4671, 0.554, 0.0562], ["O", 0.5446, 0.831, 0.4731], ["O", 0.265, 0.1392, 0.7714], ["La", 0.9052, 0.1888, 0.5777], ["O", 0.0845, 0.2522, 0.2265], ["O", 0.9039, 0.6746, 0.5239], ["Ba", 0.7391, 0.9175, 0.4378], ["Ba", 0.2051, 0.7885, 0.8174], ["La", 0.4268, 0.0679, 0.8463], ["O", 0.7256, 0.9091, 0.668], ["Ba", 0.9762, 0.0829, 0.2974], ["Ba", 0.6051, 0.2854, 0.9942], ["O", 0.1668, 0.441, 0.8147], ["O", 0.8228, 0.1571, 0.1567], ["O", 0.6389, 0.9948, 0.2841], ["Ba", 0.8354, 0.0927, 0.9662], ["O", 0.0595, 0.152, 0.479], ["Ba", 0.6721, 0.4604, 0.7558], ["Ba", 0.2027, 0.0606, 0.5849], ["Ba", 0.0312, 0.8325, 0.06], ["Ba", 0.0881, 0.3425, 0.3961], ["La", 0.403, 0.5863, 0.7753], ["O", 0.8113, 0.1317, 0.423], ["Ba", 0.5268, 0.2845, 0.5674], ["O", 0.4133, 0.1972, 0.9784], ["O", 0.8459, 0.8905, 0.9558], ["O", 0.5226, 0.2106, 0.3814], ["O", 0.6217, 0.34, 0.183], ["O", 0.7271, 0.2678, 0.649], ["Ba", 0.1853, 0.462, 0.6231], ["O", 0.0174, 0.883, 0.2594], ["O", 0.5211, 0.4577, 0.8884], ["O", 0.9868, 0.3608, 0.5939], ["Ba", 0.9227, 0.3381, 0.13], ["Ba", 0.9712, 0.335, 0.8164], ["Ba", 0.4291, 0.8601, 0.6223], ["O", 0.6272, 0.4927, 0.5485], ["La", 0.6899, 0.1791, 0.2872], ["O", 0.902, 0.1148, 0.7522], ["O", 0.2667, 0.911, 0.464], ["Ba", 0.2119, 0.2242, 0.0782]]}, "run_times": ["r²SCAN and HSE06 on the channel's crystal in our DFT code (8 atoms): 26 s on 16 vCPUs (Intel Xeon).", "melt and quench of the insulator on the channel with PET-MAD, 10 runs (209 atoms): 511 to 1,173 s each on 16 vCPUs (AMD EPYC, Intel Xeon).", "r²SCAN relaxation of the stack in our DFT code, 10 runs (209 atoms): 166 to 552 s each on 16 vCPUs (AMD EPYC, Intel Xeon).", "melt, quench and vibrations of the glass with PET-MAD, on its energy's gradient, 6 runs (84 atoms): 1,985 to 2,162 s each on 4 vCPUs (AMD EPYC).", "r²SCAN relaxation of the glass in our DFT code, 6 runs (84 atoms): 263 to 929 s each on 16 vCPUs (AMD EPYC, Intel Xeon).", "levels of the glass in our DFT code, once with HSE06 and twice with dielectric-dependent PBE0, 6 runs (84 atoms): 376 to 564 s each on 16 vCPUs (Intel Xeon)."]}